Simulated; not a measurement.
{"formula": "Eu2YTaO6", "space_group": "P2_1/c", "property": "Bader charges", "method": {"name": "r²SCAN, with Bader's analysis of the density", "program": "our DFT code", "known_error": "In our tests on over 100 crystals, our DFT code's and VASP's mean charges of an element differed by 0.01 e in the median, and by about 0.3 e at most, in perchlorates, where our DFT code's match a calculation with all the electrons."}, "notes": ["A Bader charge is not an oxidation state: in a salt it's usually smaller, and in an alloy it also counts how the atoms share the space.", "Our own script averages the atoms' charges, and gives any maximum of the density on a bond between two like atoms of a non-metal or metalloid to those atoms.", "The values leave out spin–orbit coupling.", "The remaining notes are on the crystal's structure and ground state.", "r²SCAN can make the volume of a compound of divalent Eu 5% too small.", "r²SCAN puts europium's filled 4f states too high, so the real gap may be much wider than r²SCAN's.", "With spin–orbit coupling a gap in r²SCAN is usually too narrow, so it needn't be nearer the real one than the gap without.", "r²SCAN can choose the wrong magnetic order, or give one to a crystal that really has none."], "caution": "The crystal's structure or ground state is in some doubt; see the notes after the results.", "structure": {"cell": {"a": 5.759, "b": 5.888, "c": 10.001, "beta": 124.89}, "sites": [["Eu", "4e", 0.2625, 0.0464, 0.7497], ["Y", "2a", 0, 0, 0], ["Ta", "2d", 0.5, 0, 0.5], ["O", "4e", 0.1729, 0.029, 0.2658], ["O", "4e", 0.2702, 0.6947, 0.0472], ["O", "4e", 0.3613, 0.2235, 0.0522]], "relaxed_in": "r²SCAN", "starting_structure": "a guess, made by putting other elements into another crystal's structure, and relaxing or resizing it with learned potentials"}, "values": {"mean_charges_e": {"Eu": 1.62, "Y": 2.19, "Ta": 2.95, "O": -1.4}, "mean_basin_volumes_Å3": {"Eu": 17.6, "Y": 12.1, "Ta": 9.1, "O": 13.8}}, "ground_state": {"method": "r²SCAN", "program": "our DFT code", "energy_above_hull_meV_per_atom": 0, "magnetic_order": "antiferromagnetic"}, "notes_on_the_results": {"notes": ["The remaining notes are on the crystal's structure and ground state.", "Learned potentials relaxed some other structures of this formula and put them higher, and DFT didn't calculate them, so one may still be lower.", "Going by its formulas, the lowest mixture of competing phases holds more trivalent Eu than the crystal does. r²SCAN binds that ion too weakly, and so puts the crystal too low against that mixture."]}, "run_times": {"this_property": ["Our DFT code, r²SCAN single point with Bader charges (20 atoms, 150 k-points, spin-polarised): 57 s on 16 vCPUs (AMD EPYC)."]}}